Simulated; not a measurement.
{"formula": "MgBe2P2", "space_group": "P-3m1", "property": "Seebeck coefficient against doping and temperature", "of": {"carriers": "electrons"}, "method": {"name": "Boltzmann equation at a constant relaxation time, on r²SCAN's bands with spin–orbit coupling", "program": "The DFT code and BoltzTraP2 26.3.1", "known_error": "In our only tests with gaps over 1 eV in r²SCAN, on three oxides and TiCoSb, whose gaps reach 2.2 eV, it fell short of all 14 measured coefficients, typically by a third."}, "notes": ["BoltzTraP2 interpolated the bands from 216 k-points that symmetry leaves distinct, and misses further points near the edges by about 1 meV.", "Each mass is that of one parabolic band with as many electrons and the same conductivity or Seebeck coefficient.", "The values without an axis are for grains of all orientations side by side.", "While one sign of carrier conducts, the coefficient depends on how the relaxation time changes with energy, and not on its length. The second set of values has scattering in proportion to the density of states, which in doped crystals missed measurements by more, nearly always falling short, and sometimes had the wrong sign.", "Doping only moves the Fermi level in the static crystal's bands, which is crude at 10²¹ per cm³. Phonon drag and polarons are left out, and whether the crystal can be so doped or so heated isn't calculated."], "caution": "Some of these results are doubtful; see the notes after them.", "structure": {"cell": {"a": 3.645, "c": 6.203}, "sites": [["Mg", "1a", 0, 0, 0], ["Be", "2d", "1/3", "2/3", 0.3738], ["P", "2d", "1/3", "2/3", 0.7329]], "relaxed_in": "r²SCAN", "starting_structure": "a calculated one from the Materials Project"}, "values": {"net_doping_per_cm3": [1e+18, 1e+19, 1e+20, 1e+21], "seebeck_coefficient_microvolt_per_K": {"300 K": [-411, -220, -72, null], "600 K": [-501, -305, -129, null], "900 K": [-547, -358, -174, null]}, "seebeck_coefficient_with_scattering_by_density_of_states_microvolt_per_K": {"300 K": [-363, -177, -49, null], "600 K": [-454, -260, -94, null], "900 K": [-502, -309, -129, null]}, "seebeck_coefficient_by_axis_microvolt_per_K": {"a": {"300 K": [-411, -220, -72, null], "600 K": [-501, -305, -129, null], "900 K": [-544, -359, -174, null]}, "c": {"300 K": [-411, -220, -72, null], "600 K": [-501, -305, -129, null], "900 K": [-551, -357, -172, null]}}, "conductivity_over_relaxation_time_1e18_per_ohm_m_s": {"300 K": [0.086, 0.85, 8.4, null], "600 K": [0.084, 0.84, 8.3, null], "900 K": [0.084, 0.83, 8.2, null]}, "conductivity_over_relaxation_time_by_axis_1e18_per_ohm_m_s": {"a": {"300 K": [0.073, 0.73, 7.2, null], "600 K": [0.072, 0.72, 7.1, null], "900 K": [0.072, 0.71, 7.0, null]}, "c": {"300 K": [0.11, 1.1, 11, null], "600 K": [0.11, 1.1, 11, null], "900 K": [0.11, 1.1, 11, null]}}, "undoped_seebeck_coefficient_microvolt_per_K": {"600 K": -325, "900 K": -216}, "undoped_seebeck_coefficient_with_scattering_by_density_of_states_microvolt_per_K": {"600 K": -674, "900 K": -485}, "undoped_seebeck_coefficient_by_axis_microvolt_per_K": {"a": {"600 K": -122, "900 K": -63}, "c": {"600 K": -717, "900 K": -517}}, "undoped_conductivity_over_relaxation_time_1e18_per_ohm_m_s": {"600 K": 0.0002, "900 K": 0.012}, "undoped_conductivity_over_relaxation_time_by_axis_1e18_per_ohm_m_s": {"a": {"600 K": 0.0002, "900 K": 0.012}, "c": {"600 K": 0.00021, "900 K": 0.012}}, "undoped_carriers_of_each_sign_per_cm3": {"600 K": 1600000000000000.0, "900 K": 9.4e+16}, "fermi_level_above_the_conduction_band_bottom_eV": {"300 K": [-0.06, 0.01, 0.14, null], "600 K": [-0.17, -0.05, 0.13, null], "900 K": [-0.3, -0.12, 0.1, null]}, "conductivity_mass_in_electron_masses": {"300 K": [0.33, 0.33, 0.34, null], "600 K": [0.33, 0.33, 0.34, null], "900 K": [0.34, 0.34, 0.34, null]}, "seebeck_mass_in_electron_masses": {"300 K": [0.53, 0.53, 0.53, null], "600 K": [0.53, 0.53, 0.53, null], "900 K": [0.54, 0.54, 0.55, null]}, "highest_power_factor_over_relaxation_time_1e10_W_per_m_K2_s": {"300 K": 4.9, "600 K": 14, "900 K": 38}, "doping_at_that_power_factor_per_cm3": {"300 K": 4e+19, "600 K": 1e+20, "900 K": 8e+20}, "seebeck_coefficient_at_that_power_factor_microvolt_per_K": {"300 K": -128, "600 K": -132, "900 K": -82}, "with_a_coefficient_of_at_least_100_microvolt_per_K": {"highest_power_factor_over_relaxation_time_1e10_W_per_m_K2_s": {"900 K": 27}, "doping_at_that_power_factor_per_cm3": {"900 K": 3e+20}, "seebeck_coefficient_at_that_power_factor_microvolt_per_K": {"900 K": -100}}, "gap_of_these_bands_eV": 1.05}, "ground_state": {"method": "r²SCAN", "program": "dft", "energy_above_hull_meV_per_atom": 0, "magnetic_order": "none"}, "notes_on_the_results": {"notes": ["The bands have a gap of 1.05 eV, against a gap of 1.07 eV without spin–orbit coupling.", "Within 0.3 eV of their bottom, the conduction bands have minima at K (2 valleys). Valleys with a barrier of under 15 meV between them count as one.", "The undoped values hang on the gap, and the coefficient above all on the assumption that electrons and holes have the same relaxation time. At 600 and 900 K they hold only for a perfect crystal, since a real one's defects can outnumber so few carriers. At 600 K the coefficient can be tens of μV/K off, since the sums count no state over 18 kT from the Fermi level. At 300 K the gap is too wide for the sums to give them.", "A null Seebeck coefficient at one doping is where the Fermi level would lie over 0.5 eV beyond the gap, which wasn't calculated.", "The highest power factor is sought among the dopings of 10¹⁷ to 10²¹ per cm³ that give the coefficient the carriers' own sign, and leave the Fermi level within 0.5 eV of the gap. At 900 K it is still rising at one of those limits. At 900 K its coefficient is under 100 μV/K in size, so the carriers' own conduction of heat would leave a poor thermoelectric.", "The remaining notes are on the crystal's structure and ground state.", "At its size, the gap in r²SCAN is typically 20 to 40% too narrow, by our tests, and can be under half the real one."]}, "run_times": {"this_property": ["r²SCAN+SOC single point with band energies, 2 runs (5 atoms, 196 k-points): 12 s (bands at 46 k-points) and 13 s (bands at 72 k-points) on 4 vCPUs (Intel Xeon).", "r²SCAN+SOC single point with band energies (5 atoms, 196 k-points, bands at 138 k-points): 11 s on 16 vCPUs (Intel Xeon).", "BoltzTraP2, band interpolation and Boltzmann transport (5 atoms, 5 bands, 216 irreducible k-points): 5 s on 4 vCPUs (AMD EPYC).", "BoltzTraP2, band interpolation and search for valleys (5 atoms, 5 bands, 216 irreducible k-points): 3 s on 4 vCPUs (AMD EPYC).", "Together these used 5.1 vCPU-minutes."]}}